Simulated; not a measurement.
{"formula": "Sr2Si5N8", "space_group": "Pmn2_1", "property": "spin–orbit splittings at the band edges", "method": {"name": "r²SCAN with spin–orbit coupling", "program": "dft", "known_error": "In our tests on 11 semiconductors with no atom heavier than tellurium, r²SCAN's split-off energies were typically 5% under the measured ones (in Carrier and Wei, arXiv:cond-mat/0403409), while its gaps are usually too narrow, and its spin splittings have had only one test against measurement (Sakano et al., arXiv:1205.3005)."}, "notes": ["The bands, and so the gap, were made self-consistent with spin–orbit coupling, with no atom moved.", "Coordinates of k are in the reciprocal axes of the conventional cell.", "The remaining notes are on the crystal's structure and ground state.", "The gap in r²SCAN is typically 20 to 30% too narrow, by our tests."], "structure": {"cell": {"a": 5.707, "b": 6.833, "c": 9.332}, "sites": [["Sr", "2a", 0, 0.1169, 0], ["Sr", "2a", 0, 0.1285, 0.3682], ["Si", "2a", 0, 0.5801, 0.9071], ["Si", "2a", 0, 0.5982, 0.4663], ["Si", "2a", 0, 0.9453, 0.6907], ["Si", "4b", 0.2482, 0.6672, 0.1854], ["N", "2a", 0, 0.414, 0.5951], ["N", "2a", 0, 0.5746, 0.0965], ["N", "2a", 0, 0.8093, 0.8461], ["N", "2a", 0, 0.8255, 0.5299], ["N", "4b", 0.2473, 0.0872, 0.6964], ["N", "4b", 0.2494, 0.556, 0.3573]], "relaxed_in": "r²SCAN", "starting_structure": "a calculated one from the Materials Project"}, "values": {"r²SCAN_gap_without_the_coupling_eV": 3.73, "r²SCAN_gap_with_the_coupling_eV": 3.73, "valence_top_at": "near k = (0, 0.18, 0)", "conduction_bottom_at": "zone-boundary point k = (0, 0.5, 0)", "valence_spin_splitting_meV": 2, "conduction_spin_splitting_meV": 0, "conduction_spin_splitting_coefficient_α_eV_Å": "under 0.05"}, "measured": ["Measured: band gap 4.68 eV (orthorhombic, powder, diffuse reflection spectroscopy).", "Measured: optical gap 4.68 eV (at an unstated temperature, by diffuse reflection, on a powder).", "Measured: optical gap 4.4 eV (approximate, reflection spectrum)."], "ground_state": {"method": "r²SCAN", "program": "dft", "energy_above_hull_meV_per_atom": 0, "magnetic_order": "none"}, "notes_on_the_results": {"notes": ["Without the coupling, neither edge is a threefold level that lies clear of the other bands, so no split-off energy is given.", "Spins at the valence edge: the band's two branches lie 2.4 meV apart. The edge lies 0.168 Å⁻¹ from Γ, where time reversal makes them meet, and 34 meV higher than the band there. That is more than the splitting, so the edge has been moved by something else, and no Rashba coefficient describes it.", "Spins at the conduction edge: the band's two branches lie within 1 meV of each other. Near the zone-boundary point k = (0, 0.5, 0) they have no splitting that is linear in k, or one with a coefficient under 0.05 eV Å."]}, "run_times": {"this_property": ["r²SCAN+SOC single point with band energies (30 atoms, 36 k-points, with a search for the band edges): 6.0 min on 16 vCPUs (AMD EPYC)."]}}